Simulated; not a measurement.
{"formula": "CsLiNpSe3", "space_group": "Cmcm", "property": "electric field gradients and quadrupole couplings", "method": {"name": "r²SCAN+rVV10", "program": "dft", "known_error": "In our tests on 74 crystals, none a known magnet or with a U, 83 quadrupole couplings lay typically 10% from the measured ones, but small ones can be far off, and in four salts with nearly degenerate d orbitals Fe's Mössbauer splittings were mostly 1.6 to 3 times too large."}, "notes": ["The gradients are for atoms at rest. Vzz is the tensor's principal value of largest size. A coupling is the size of eQVzz/h, for the isotope's tabulated quadrupole moment Q (Stone, IAEA, INDC(NDS)-0833, 2021). A site's number counts its element's sites in the structure's order.", "Spin–orbit coupling is left out, which can move the gradients at and beside Np. In our tests it moved some heavy elements' by next to nothing, and Bi's in Bi₂Se₃ by over half.", "The gradients are those of the magnetic state, whose order, uneven filling of the orbitals or slight distortion can give a site a gradient or an asymmetry that the structure's symmetry forbids. Where it makes a site's atoms differ, the largest is given. An NQR line leaves out the hyperfine field of that order, which would split it.", "The remaining notes are on the crystal's structure and ground state.", "A partly filled 5f shell has several states in r²SCAN, and a calculation can end in one that is up to 0.1 eV per atom above the lowest, with another gap and another ranking of the magnetic orders.", "The ground state's moments on neptunium are the spins alone, without the orbital moments that spin–orbit coupling brings. The real moments on neptunium, and their order, may be quite different, or they may vanish.", "r²SCAN puts the filled 5f levels of neptunium too high and the empty ones too low, so the real gap may be much wider than r²SCAN's.", "With spin–orbit coupling a gap in r²SCAN+rVV10 is usually too narrow, so it needn't be nearer the real one than the gap without.", "r²SCAN+rVV10 can choose the wrong magnetic order, or give one to a crystal that really has none."], "caution": "Some of these results are doubtful; see the notes after them.", "values": {"sites": {"Cs": {"Vzz_1e21_V_per_m2": 6.09, "asymmetry": 0.1, "isotope": "133Cs", "quadrupole_coupling_size_MHz": 0.505, "highest_NQR_line_MHz": 0.108}, "Li": {"Vzz_1e21_V_per_m2": 0.049, "asymmetry": 0.86, "Vzz_axis": "along b", "isotope": "7Li", "quadrupole_coupling_size_MHz": 0.048, "highest_NQR_line_MHz": 0.027}, "Np": {"Vzz_1e21_V_per_m2": null}, "Se1": {"Vzz_1e21_V_per_m2": 1.89, "asymmetry": 0.55}, "Se2": {"Vzz_1e21_V_per_m2": 1.13, "asymmetry": 0.65}}}, "structure": {"cell": {"a": 4.24, "b": 15.312, "c": 10.95}, "sites": [["Cs", "4c", 0, 0.2603, 0.25], ["Li", "4c", 0, 0.5403, 0.25], ["Np", "4a", 0, 0, 0], ["Se", "4c", 0, 0.9514, 0.25], ["Se", "8f", 0, 0.3814, 0.5477]], "relaxed_in": "r²SCAN+rVV10", "starting_structure": "a calculated one from the Open Quantum Materials Database"}, "ground_state": {"method": "r²SCAN+rVV10", "program": "dft", "energy_above_hull_meV_per_atom": 0, "magnetic_order": "ferromagnetic", "kind_of_order_is_decided_in_this_method": false}, "notes_on_the_results": {"notes": ["In 10²¹ V/m², Vzz comes out as −15.3 (asymmetry 0.82) at Np. That isn't given as a value, since the f shell may be partly filled, and this calculation can't be relied on for which of its orbitals are filled.", "Where the asymmetry is near 1, Vzz's sign and axis say little.", "The remaining notes are on the crystal's structure and ground state.", "The magnetic order is undecided, since the lowest states are too close to rank with confidence."]}, "run_times": {"this_property": ["r²SCAN+rVV10 single point with electric field gradients (12 atoms, 81 k-points, spin-polarised): 3.1 min on 16 vCPUs (Intel Xeon)."]}}